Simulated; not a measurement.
{"formula": "BaTl3", "space_group": "Cmcm", "property": "plasma frequency and Fermi velocity", "method": {"name": "r²SCAN", "program": "The DFT code and BoltzTraP2 26.3.1", "known_error": "In our tests on 28 metals, its plasma frequencies missed the measured ones by 13% in the median and were mostly too high, most of all in the magnets Fe and FeSn, at 1.7 and 2.6 times the measured."}, "notes": ["BoltzTraP2 interpolated the bands from 2288 irreducible k-points. The sums over the Fermi surface are at 300 K, without spin–orbit coupling. The plasma frequency is Drude's, unscreened. All electrons are taken to have one mean free path λ, which isn't calculated. Correlations that make electrons heavier are left out."], "values": {"plasma_frequency_eV": 4.36, "rms_fermi_velocity_1e5_m_per_s": 7.04, "resistivity_times_mean_free_path_1e-16_ohm_m2": 19.8, "lowest_plasma_frequency_eV": 1.72, "highest_plasma_frequency_eV": 5.6, "resistivity_times_mean_free_path_along_best_axis_1e-16_ohm_m2": 11.8, "resistivity_times_mean_free_path_along_worst_axis_1e-16_ohm_m2": 85.2}, "structure": {"cell": {"a": 7.119, "b": 14.141, "c": 5.248}, "sites": [["Ba", "4c", 0, 0.1911, 0.25], ["Tl", "4c", 0, 0.6253, 0.25], ["Tl", "8g", 0.2371, 0.9329, 0.25]], "relaxed_in": "r²SCAN", "starting_structure": "a calculated one from the Materials Cloud three-dimensional crystals database, as copied in the data set Massive Atomic Diversity"}, "ground_state": {"method": "r²SCAN", "program": "dft", "energy_above_hull_meV_per_atom": 4, "magnetic_order": "none"}, "notes_on_the_results": {"notes": ["The plasma frequency is 5.60 eV along c, 4.76 along a and 1.72 along b, with a root mean square of 4.36. On their own k-mesh, these sums have 0.48 states per eV and atom at the Fermi level.", "The resistivity times λ is 11.8 × 10⁻¹⁶ Ω m² along c, 18.2 along a and 85.2 along b, with a harmonic mean of 19.8."]}, "run_times": {"this_property": ["r²SCAN single point with band energies (8 atoms, 160 k-points, bands at 56 k-points): 18 s on 4 vCPUs (AMD EPYC).", "r²SCAN single point with band energies, 8 runs (8 atoms, 160 k-points): from 13 s (bands at 150 k-points) to 52 s (bands at 2,288 k-points) on 16 vCPUs (AMD EPYC), summing to 3.1 min.", "BoltzTraP2, band interpolation and Boltzmann transport, 5 runs (8 atoms, 6 bands): from 4 s (56 irreducible k-points) to 21 s (2,288 irreducible k-points) on 4 vCPUs (AMD EPYC), summing to 40 s.", "Together these used 53 vCPU-minutes."]}}